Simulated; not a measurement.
{"formula": "K3NpTi2Se6", "space_group": "C2/m", "property": "refractive index and optical absorption", "method": {"name": "r²SCAN+rVV10 by independent particles, moved to HSE06's gap, without excitons, local fields, phonons or spin–orbit coupling", "program": "dft", "known_error": "In our test on PbTe, whose gap spin–orbit coupling nearly closes, this method falsely made it a solar cell of 28% efficiency."}, "notes": ["Spin–orbit coupling, which is left out, splits a partly filled f shell, and may change the gap and this spectrum markedly.", "HSE06 can hold up moments and open a false gap in a compound that is really a metal, as many with one d electron or a mixed valence are.", "The onsets share the error of HSE06's gap. We have no test on such magnets, and in our tests on four magnetic dioxides of actinides HSE06 missed the measured gap by 0.3 eV on average.", "Coordinates of k are in the reciprocal axes of the conventional cell.", "The remaining notes are on the crystal's structure and ground state.", "A partly filled 5f shell has several states in r²SCAN, and a calculation can end in one that is up to 0.1 eV per atom above the lowest, with another gap and another ranking of the magnetic orders.", "The ground state's moments on neptunium are the spins alone, without the orbital moments that spin–orbit coupling brings. The real moments on neptunium, and their order, may be quite different, or they may vanish.", "r²SCAN puts the filled 5f levels of neptunium too high and the empty ones too low, so the real gap may be much wider than r²SCAN's.", "r²SCAN+rVV10 can choose the wrong magnetic order, or give one to a crystal that really has none."], "caution": "Some of these results are doubtful; see the notes after them.", "structure": {"cell": {"a": 6.9, "b": 12.06, "c": 7.864, "beta": 106.83}, "sites": [["K", "2a", 0, 0, 0], ["K", "4g", 0, 0.3397, 0], ["Np", "2d", 0, 0.5, 0.5], ["Ti", "4h", 0, 0.1674, 0.5], ["Se", "4i", 0.2072, 0, 0.6951], ["Se", "8j", 0.251, 0.323, 0.6991]], "relaxed_in": "r²SCAN+rVV10", "starting_structure": "a calculated one from the Alexandria database"}, "values": {"refractive_index_at_long_wavelengths": 2.79, "electronic_permittivity": 7.79, "refractive_index_at_589_nm": 2.03, "refractive_index_at_589_nm_by_polarisation": {"along a": 2.02, "along b": 2.12, "perpendicular to the ab plane": 2.38}, "birefringence_at_long_wavelengths": 0.996, "birefringence_at_589_nm": 0.363, "abbe_number": null, "onset_of_direct_absorption_at_1_per_μm_eV": 1.38, "onset_above_band_gap_eV": 0.3, "onset_of_direct_absorption_at_10_per_μm_eV": 1.46, "direct_absorption_at_589_nm_per_μm": 23, "efficiency_of_an_ideal_solar_cell_0.5_μm_thick_by_direct_absorption_percent": 23.9}, "ground_state": {"method": "r²SCAN+rVV10", "program": "dft", "energy_above_hull_meV_per_atom": 28, "magnetic_order": "ferromagnetic", "kind_of_order_is_decided_in_this_method": false}, "notes_on_the_results": {"notes": ["Spin–orbit coupling takes much of r²SCAN+rVV10's gap, so this spectrum, which lacks it, may be far from the real one.", "Every transition is moved up by 1.21 eV, which makes the least direct gap 1.38 eV, as in HSE06. The band gap in HSE06 is 1.08 eV, and without phonons nothing is absorbed between the two.", "The transition across r²SCAN+rVV10's least direct gap, at the zone-boundary point k = (0.5, 0.5, −0.5), is weak: its Kane energy 2|p|²/m is 0.13 eV, as a mean over polarisations. The first transition at that point whose mean Kane energy is 1 eV or more lies 2.45 eV higher. But absorption is strong just above that gap, so the transition across the least direct gap doesn't describe the edge.", "The polarisations' onsets lie close together: their spread, from where one reaches 1 per μm to where all do, is 0.07 eV.", "Up to 8 eV, the mean ε₂, smoothed by 0.1 eV, has peaks of 9.4 at 1.7 eV and 7.3 at 5.6 eV.", "Light of 589 nm lies above the direct gap, so the index there is the real part of a complex one, which we haven't tested and which can change fast with the wavelength. The mean index doesn't rise from 656 nm to 486, where it is 2.06 and 2.05, so it has no Abbe number.", "Sunlight (AM1.5G) offers 44.5 mA/cm² above the band gap of 1.08 eV, of which a film 500 nm thick on a mirror, with no reflection at its front, absorbs 33.3 by direct transitions. With only the radiative loss of a perfect absorber with that gap, a film's efficiency would be 23.9%. That is as uncertain as the absorption near the edge.", "The shift exceeds the gap that it corrects, so the strength of the absorption near the edge is uncertain. Where that absorption is strong, the index is uncertain too, even at long wavelengths. In a magnet one shift for all transitions is crude, and those within an ion's own shell, which colour many such crystals, are missing. With Np, spin–orbit coupling could lower the edge by anything from almost nothing to about 1.2 eV, and no value from this spectrum is corrected for that. If p, d or f levels of Np form a band edge, spin–orbit coupling mixes them, which can brighten a weak or forbidden transition, though not one that parity forbids. r²SCAN+rVV10 misplaces the f levels of Np, so the transitions from or to them are unreliable.", "The remaining notes are on the crystal's structure and ground state.", "The magnetic order is undecided, since an order that lay near or below parallel spins in rougher runs has no final run on this structure."]}, "run_times": {"this_property": ["HSE06 single point with band energies, 2 runs (12 atoms, 3×3×3 k-mesh, bands at 8 k-points, spin-polarised): 12 to 18 min each on 16 vCPUs (Intel Xeon).", "PBEsol+U single point, 2 runs (12 atoms, 12 k-points, spin-polarised): 57 s to 5.5 min each on 4 vCPUs (Intel Xeon).", "PBEsol+U search for the lowest filling of the orbitals (12 atoms, 12 k-points, spin-polarised, light settings): 9.1 min on 4 vCPUs (Intel Xeon).", "r²SCAN+rVV10 single point with independent-particle optics, 2 runs (12 atoms, 294 k-points, spin-polarised): 5.8 min (1 k-point for the optics, 38 empty bands) and 15 min (79 empty bands, k·p interpolation between the k-points) on 16 vCPUs.", "Together these used 15 vCPU-hours."]}}